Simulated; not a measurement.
{"formula": "La5PtSb2", "space_group": "Pbam", "property": "electric field gradients and quadrupole couplings", "method": {"name": "r²SCAN+rVV10", "program": "dft", "known_error": "These runs use's own PAW data, which differ from the ground state's."}, "notes": ["The gradients are for atoms at rest. Vzz is the tensor's principal value of largest size. A coupling is the size of eQVzz/h, for the isotope's tabulated quadrupole moment Q (Stone, IAEA, INDC(NDS)-0833, 2021). A site's number counts its element's sites in the structure's order.", "Spin–orbit coupling is left out, which can move the gradients at and beside Pt and Sb. In our tests it moved some heavy elements' by next to nothing, and Bi's in Bi₂Se₃ by over half.", "At La1, La2, La3 and Sb, a coarser mesh of k-points may change the gradient by up to a quarter, or by 0.04 × 10²¹ V/m² where it is small.", "We haven't compared a gradient at Pt with measurement, so the known error doesn't cover it."], "caution": "The crystal's structure or ground state is in some doubt; see the notes after the results.", "structure": {"cell": {"a": 8.366, "b": 12.817, "c": 4.713}, "sites": [["La", "2a", 0, 0, 0], ["La", "4g", 0.1408, 0.2943, 0], ["La", "4h", 0.1925, 0.5626, 0.5], ["Pt", "2c", 0, 0.5, 0], ["Sb", "4h", 0.078, 0.8265, 0.5]], "relaxed_in": "r²SCAN+rVV10", "starting_structure": "a calculated one from the Alexandria database"}, "values": {"sites": {"La1": {"Vzz_1e21_V_per_m2": 19.0, "asymmetry": 0.41, "isotope": "139La", "quadrupole_coupling_size_MHz": 94.6, "highest_NQR_line_MHz": 19.9}, "La2": {"Vzz_1e21_V_per_m2": 4.88, "asymmetry": 0.51, "isotope": "139La", "quadrupole_coupling_size_MHz": 24.3, "highest_NQR_line_MHz": 5.07}, "La3": {"Vzz_1e21_V_per_m2": 5.29, "asymmetry": 0.2, "isotope": "139La", "quadrupole_coupling_size_MHz": 26.3, "highest_NQR_line_MHz": 5.62}, "Pt": {"Vzz_1e21_V_per_m2": 9.97, "asymmetry": 0.28, "Vzz_axis": "towards a neighbouring La"}, "Sb": {"Vzz_1e21_V_per_m2": -3.82, "asymmetry": 0.33, "isotope": "121Sb", "quadrupole_coupling_size_MHz": 50.2, "highest_NQR_line_MHz": 14.7}}}, "ground_state": {"method": "r²SCAN+rVV10", "program": "dft", "energy_above_hull_meV_per_atom": 6, "magnetic_order": "none"}, "notes_on_the_results": {"notes": ["By Löwdin's projections in the DFT code, Pt's d orbitals hold 8.83 electrons, and dxy + dx²−y² − (dxz + dyz)/2 − dz² is +0.05, with z along the axis of Vzz. These counts move charge from anions to cations, so they compare only between sites with like neighbours, and to about 0.03 electron. A positive imbalance makes Vzz more positive, but uneven p orbitals, which aren't counted, often outweigh it.", "The gradient at Pt is what is left of large parts that cancel.", "The remaining notes are on the crystal's structure and ground state.", "The crystal lies 6 meV per atom above another structure of this formula, one built by analogy with a form of La₅RuSb₂, in space group Pnma."]}, "run_times": {"this_property": ["r²SCAN+rVV10 single point with electric field gradients (16 atoms, 384 k-points): 3.1 min on 4 vCPUs (Intel Xeon).", "r²SCAN+rVV10 single point with electric field gradients on a coarser k-mesh as a check (16 atoms, 180 k-points): 2.6 min on 4 vCPUs (Intel Xeon).", "r²SCAN+rVV10 single point (16 atoms, 180 k-points): 38 s on 16 vCPUs (AMD EPYC).", "Together these used 33 vCPU-minutes."]}}